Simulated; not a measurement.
{"formula": "LaInO3", "space_group": "P6_3cm", "property": "spin–orbit splittings at the band edges", "method": {"name": "r²SCAN with spin–orbit coupling", "program": "dft", "known_error": "In our tests on 11 semiconductors with no atom heavier than tellurium, r²SCAN's split-off energies were typically 5% under the measured ones (in Carrier and Wei, arXiv:cond-mat/0403409), while its gaps are usually too narrow, and its spin splittings have had only one test against measurement (Sakano et al., arXiv:1205.3005)."}, "notes": ["The bands, and so the gap, were made self-consistent with spin–orbit coupling, with no atom moved.", "The remaining notes are on the crystal's structure and ground state.", "The gap in r²SCAN is typically 20 to 30% too narrow, by our tests."], "values": {"r²SCAN_gap_without_the_coupling_eV": 2.71, "r²SCAN_gap_with_the_coupling_eV": 2.7, "valence_top_at": "M", "conduction_bottom_at": "Γ", "valence_spin_splitting_meV": 0, "valence_spin_splitting_coefficient_α_eV_Å": "under 0.05", "conduction_spin_splitting_meV": 0, "conduction_spin_splitting_coefficient_α_eV_Å": "under 0.05"}, "structure": {"cell": {"a": 6.61, "c": 12.437}, "sites": [["La", "2a", 0, 0, 0], ["La", "4b", "1/3", "2/3", 0.0302], ["In", "6c", 0.3337, 0, 0.2682], ["O", "2a", 0, 0, 0.2886], ["O", "4b", "1/3", "2/3", 0.2524], ["O", "6c", 0.3136, 0, 0.1012], ["O", "6c", 0.3531, 0, 0.4347]], "relaxed_in": "r²SCAN", "starting_structure": "a calculated one from the Alexandria database"}, "ground_state": {"method": "r²SCAN", "program": "dft", "energy_above_hull_meV_per_atom": 25, "magnetic_order": "none"}, "notes_on_the_results": {"notes": ["Without the coupling, neither edge is a threefold level that lies clear of the other bands, so no split-off energy is given.", "Spins at the valence edge: the band's two branches lie within 1 meV of each other. Near M they have no splitting that is linear in k, or one with a coefficient under 0.05 eV Å. The fit gives about 0.040, which is too small to be resolved here.", "Spins at the conduction edge: the band's two branches lie within 1 meV of each other. Near Γ they have no splitting that is linear in k, or one with a coefficient under 0.05 eV Å.", "The remaining notes are on the crystal's structure and ground state.", "The crystal lies 25 meV per atom above another structure of this formula, a measured one (COD 2013696) in space group Pnma."]}, "run_times": {"this_property": ["r²SCAN+SOC single point with band energies (30 atoms, 32 k-points, with a search for the band edges over many further k-points): 2.1 min on 16 vCPUs (AMD EPYC)."]}}